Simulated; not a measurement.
{"formula": "LiNbO3", "space_group": "R3c", "property": "large polarons", "method": {"name": "r²SCAN, by Fröhlich's model and Feynman's solution of it, from the band masses, the Born charges and the vibrations at Γ", "program": "dft", "known_error": "In our tests on six simple semiconductors and halides, the electrons' coupling lay within 20% of the value that follows from measurements in five (listed by Devreese, arXiv:cond-mat/0004497) and was half of it in CuCl (whose measured phonon we took from memory), and holes, edges of d or f bands and compounds of Pb, Bi or Po weren't tested."}, "notes": ["Masses are in electron masses, at the polar phonons' energy from each band edge, and α is the Fröhlich coupling. The model leaves out short-range forces, which can trap a carrier whatever its α.", "Here k is in the reciprocal vectors of the cell that is given.", "The remaining notes are on the crystal's structure and ground state.", "In a wide-gap oxide of Ti, V, Nb, Ta, Mo or W, the gap in r²SCAN is typically 0 to 15% below the measured edge of absorption, by our tests."], "structure": {"cell": {"a": 5.138, "c": 13.885}, "sites": [["Li", "6a", 0, 0, 0], ["Nb", "6a", 0, 0, 0.218], ["O", "18b", 0.0448, 0.3436, 0.281]], "relaxed_in": "r²SCAN", "starting_structure": "a measured one from the Crystallography Open Database"}, "values": {"electron_frohlich_coupling": null, "electron_polaron_binding_meV": null, "electron_polaron_mass_m_e": null, "hole_frohlich_coupling": 3.95, "hole_polaron_binding_meV": 355, "hole_polaron_mass_m_e": null, "mean_longitudinal_polar_phonon_meV": 85}, "ground_state": {"method": "r²SCAN", "program": "dft", "energy_above_hull_meV_per_atom": 0, "magnetic_order": "none"}, "notes_on_the_results": {"notes": ["ε∞ is 4.90 and ε₀ is 34.4, and 1/ε∞ − 1/ε₀, as a mean over directions, is 0.174. The longitudinal polar modes that screen most lie between 52 and 107 meV.", "Electrons, at a point near k = (0.23, 0.38, 1): the conductivity mass is 1.4, and α uses ⟨√m⟩² = 1.5. Summed over the polar modes, α is 2.76, and with a mean phonon of 85 meV the length √(ħ/2mω) is 5.5 Å. That is only a few atomic spacings, so the model's values are rough, and the carrier may well trap itself and hop. The polaron is bound by 243 meV, and its mass is 2.9. With the band's anisotropy, the coupling adds to the polaron's mass, to first order, as α = 3.43 would in a round band. By direction and band, the masses run from about 0.67 to 8.2 or more, so one mass stands for them only roughly. The band is no ellipsoid, and by a rough estimate its warping could change the polaron's mass by a tenth to a fifth. None of these numbers for the electrons counts as a value, since in r²SCAN another valley at a point near k = (0, 0.14, 0.17), or a flat stretch of the band, lies within 0.05 eV of their edge, and the model leaves that out.", "Holes, at a point near k = (0, 0, 0.43): the conductivity mass is 3.6, and α uses ⟨√m⟩² = 3.1, over 2 bands. Summed over the polar modes, α is 3.95, and with a mean phonon of 85 meV the length √(ħ/2mω) is 3.8 Å. The polaron is bound by 355 meV, and its mass is 9.4. The bands' mixing, which is left out, would make the polaron heavier. By direction and band, the masses run from about 1.4 to 7.5 or more, so one mass stands for them only roughly. So heavy a carrier, with so short a length, may really be a small polaron, which this model doesn't describe. Many carriers would lie further from the edge than the band was followed, so the conductivity mass and the polaron's mass are rough. Another valley at a point near k = (0.2, 0.18, 0.04), 0.05 eV further from the gap, is left out. By another interpolation of the bands, summed over the whole zone with any other valleys, the conductivity mass is about 4.4 instead, so the polaron's mass counts as no value.", "Each band within 0.12 eV of an edge is calculated out to 0.4 Å⁻¹ from it, and interpolated smoothly between the calculated directions. The conductivity mass is from the carriers' mean squared speed in those bands, by Boltzmann's weights. Their kT is set to two fifths of the phonons' energy, so that a parabolic band's current would be carried at that energy.", "For the coupling and the range of masses, a band is taken as a parabola in each direction, which understates α and the polaron's mass where it flattens further out. Where it doesn't reach the phonons' energy, the parabola is fitted where it comes nearest to that, and is rough. In the coupling, a split-off band counts by its Boltzmann factor at 300 K, or is left out if it's over 0.04 eV away and flat in some direction. A polaron's mass is the conductivity mass times the factor that Feynman's whole solution gives for the ellipsoid that best fits its band."]}, "run_times": {"this_property": ["r²SCAN DFPT Γ-point phonons, permittivity and Born charges with their ground state (10 atoms, 108 k-points, 144-point k-mesh for the field's response in a reduced basis): 69 s on 16 vCPUs (AMD EPYC).", "r²SCAN single point with band energies, 10 runs (10 atoms, 108 k-points): from 3 s (bands at 1 k-point) to 32 s (bands at 169 k-points) on 4 vCPUs, summing to 90 s.", "Together these used 24 vCPU-minutes."]}}